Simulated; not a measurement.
{"formula": "Cs4SnS4", "space_group": "P4_2/nmc", "property": "spin–orbit splittings at the band edges", "method": {"name": "r²SCAN with spin–orbit coupling", "program": "dft", "known_error": "In our tests on 11 semiconductors with no atom heavier than tellurium, r²SCAN's split-off energies were typically 5% under the measured ones (in Carrier and Wei, arXiv:cond-mat/0403409), while its gaps are usually too narrow, and its spin splittings have had only one test against measurement (Sakano et al., arXiv:1205.3005)."}, "notes": ["The bands, and so the gap, were made self-consistent with spin–orbit coupling, with no atom moved.", "The crystal has an inversion, which with time reversal keeps every level twofold, so no band's spins are split.", "The remaining notes are on the crystal's structure and ground state.", "The gap in r²SCAN+rVV10 is typically 20 to 30% too narrow, by our tests."], "caution": "The crystal's structure or ground state is in some doubt; see the notes after the results.", "values": {"r²SCAN_gap_without_the_coupling_eV": 2.93, "r²SCAN_gap_with_the_coupling_eV": 2.9, "valence_top_at": "Γ", "conduction_bottom_at": "Γ", "valence_spin_splitting_meV": 0, "valence_spin_splitting_coefficient_α_eV_Å": 0, "conduction_spin_splitting_meV": 0, "conduction_spin_splitting_coefficient_α_eV_Å": 0}, "structure": {"origin_choice": 2, "cell": {"a": 9.628, "c": 7.36}, "sites": [["Cs", "8g", 0.25, 0.0299, 0.6022], ["Sn", "2a", 0.75, 0.25, 0.75], ["S", "8g", 0.25, 0.5434, 0.0671]], "relaxed_in": "r²SCAN+rVV10", "starting_structure": "a calculated one from the Alexandria database"}, "ground_state": {"method": "r²SCAN+rVV10", "program": "dft", "energy_above_hull_meV_per_atom": 14, "magnetic_order": "none"}, "notes_on_the_results": {"notes": ["Without the coupling, neither edge is a threefold level that lies clear of the other bands, so no split-off energy is given.", "The remaining notes are on the crystal's structure and ground state.", "The crystal lies 14 meV per atom above another structure of this formula, one built by analogy with a form of Rb₄SnS₄, in space group P-43n."]}, "run_times": {"this_property": ["r²SCAN single point, 2 runs (18 atoms): 14 s (3×3×3 k-mesh) and 21 s (54 k-points) on 4 vCPUs (Intel Xeon).", "r²SCAN single point with band energies (18 atoms, 3×3×3 k-mesh, bands at 31 k-points): 21 s on 16 vCPUs (Intel Xeon).", "r²SCAN single point with band energies (18 atoms, 3×3×3 k-mesh, bands at 13 k-points): 29 s on 4 vCPUs (Intel Xeon).", "r²SCAN+SOC single point with band energies (18 atoms, 3×3×3 k-mesh, with a search for the band edges over many further k-points): 38 s on 16 vCPUs (Intel Xeon).", "Together these used 20 vCPU-minutes."]}}